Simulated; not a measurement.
{"formula": "Nb2C", "space_group": "Pnma", "property": "cell", "units": {"volume": "Å³ per atom", "a": "Å", "b": "Å", "c": "Å"}, "notes": ["A calculated cell leaves out zero-point and thermal expansion, unless its method names them.", "The starting structure is a calculated one from the Materials Project, with 12 atoms in the primitive cell.", "This is the form with its C ordered in Pnma. Other orderings have been reported.", "A method without structure_from relaxed the crystal itself. Its time sums all of its runs on this crystal, with any search of magnetic orders. A method with structure_from starts from that ground state, whose runs its time leaves out, and so does one with relaxed_again_from, which then relaxes the crystal by its own method. Runs on elements and free atoms, which many crystals share, are mostly left out too. Machines differ, so like runs' times can differ severalfold. K-points are counted before symmetry."], "calculated": {"learned potentials": [{"method": "MACE-MPA-0 (a learned potential that was trained on PBE), at its own relaxed structure and not DFT's", "program": "UPET 0.3.1; MACE 0.3.16; ASE 3.30", "calculation": "a look by learned potentials", "values": {"volume": 14.0}, "vCPU_hours": 0.31, "longest_run": "The learned potentials MACE-MPA-0, PET-MAD, PET-OMat and PET-OMATPES, relaxation in each (33 atoms): 38 s on 4 vCPUs (AMD EPYC)", "time_is_shared_with": ["PET-MAD", "PET-OMATPES", "PET-OMat"]}, {"method": "PET-MAD (a learned potential that was trained on r²SCAN), at its own relaxed structure and not DFT's", "program": "UPET 0.3.1; MACE 0.3.16; ASE 3.30", "calculation": "a look by learned potentials", "values": {"volume": 14.12}, "vCPU_hours": 0.31, "longest_run": "The learned potentials MACE-MPA-0, PET-MAD, PET-OMat and PET-OMATPES, relaxation in each (33 atoms): 38 s on 4 vCPUs (AMD EPYC)", "time_is_shared_with": ["PET-OMATPES", "PET-OMat", "MACE-MPA-0"]}, {"method": "PET-OMat (a learned potential that was trained on PBE), at its own relaxed structure and not DFT's", "program": "UPET 0.3.1; MACE 0.3.16; ASE 3.30", "calculation": "a look by learned potentials", "values": {"volume": 14.27}, "vCPU_hours": 0.31, "longest_run": "The learned potentials MACE-MPA-0, PET-MAD, PET-OMat and PET-OMATPES, relaxation in each (33 atoms): 38 s on 4 vCPUs (AMD EPYC)", "time_is_shared_with": ["PET-MAD", "PET-OMATPES", "MACE-MPA-0"]}, {"method": "PET-OMATPES (a learned potential that was trained on r²SCAN), at its own relaxed structure and not DFT's", "program": "UPET 0.3.1; MACE 0.3.16; ASE 3.30", "calculation": "a look by learned potentials", "values": {"volume": 14.25}, "vCPU_hours": 0.31, "longest_run": "The learned potentials MACE-MPA-0, PET-MAD, PET-OMat and PET-OMATPES, relaxation in each (33 atoms): 38 s on 4 vCPUs (AMD EPYC)", "time_is_shared_with": ["PET-MAD", "PET-OMat", "MACE-MPA-0"]}], "the local density approximation": [{"method": "LDA", "program": "our DFT code", "values": {"volume": 13.54, "a": 10.807, "b": 3.057, "c": 4.918}, "vCPU_hours": 0.33, "longest_run": "Our DFT code, LDA relaxation (12 atoms, 240 k-points, 5 steps): 24 s on 16 vCPUs (AMD EPYC)"}], "GGAs": [{"method": "AM05", "program": "VASP 6.6.1", "values": {"volume": 13.72, "a": 10.856, "b": 3.068, "c": 4.945}}, {"method": "BLYP", "program": "our DFT code", "values": {"volume": 14.63, "a": 11.113, "b": 3.14, "c": 5.029}, "vCPU_hours": 0.28, "longest_run": "Our DFT code, BLYP single point (12 atoms, 462 k-points): 22 s on 4 vCPUs (Intel Xeon)"}, {"method": "PBE", "program": "VASP 6.6.1", "values": {"volume": 14.13, "a": 10.966, "b": 3.1, "c": 4.989}}, {"method": "PBE", "program": "our DFT code", "values": {"volume": 14.13, "a": 10.963, "b": 3.1, "c": 4.989}, "vCPU_hours": 0.27, "longest_run": "Our DFT code, PBE single point with band energies (12 atoms, 264 k-points, bands at 759 k-points): 21 s on 16 vCPUs (AMD EPYC)"}, {"method": "PBEsol", "program": "our DFT code", "values": {"volume": 13.77, "a": 10.866, "b": 3.074, "c": 4.948}, "vCPU_hours": 0.29, "longest_run": "Our DFT code, PBEsol single point (12 atoms, 576 k-points): 22 s on 4 vCPUs (Intel Xeon)"}, {"method": "PBEsol", "program": "VASP 6.6.1", "values": {"volume": 13.78, "a": 10.875, "b": 3.073, "c": 4.948}}, {"method": "revPBE", "program": "our DFT code", "values": {"volume": 14.27, "a": 10.998, "b": 3.111, "c": 5.005}, "vCPU_hours": 0.29, "longest_run": "Our DFT code, revPBE single point (12 atoms, 504 k-points): 20 s on 4 vCPUs (Intel Xeon)"}, {"method": "RPBE", "program": "our DFT code", "values": {"volume": 14.32, "a": 11.012, "b": 3.115, "c": 5.012}, "vCPU_hours": 0.29, "longest_run": "Our DFT code, RPBE single point with band energies (12 atoms, 264 k-points, bands at 751 k-points): 21 s on 16 vCPUs (Intel Xeon)"}], "GGAs with dispersion forces": [{"method": "BEEF-vdW", "program": "VASP 6.6.1", "values": {"volume": 14.14, "a": 10.971, "b": 3.099, "c": 4.99}}, {"method": "optB86b-vdW", "program": "VASP 6.6.1", "values": {"volume": 13.96, "a": 10.935, "b": 3.087, "c": 4.964}}, {"method": "optB88-vdW", "program": "VASP 6.6.1", "values": {"volume": 14.13, "a": 10.982, "b": 3.101, "c": 4.98}}, {"method": "PBE+D3", "program": "our DFT code", "values": {"volume": 13.73, "a": 10.865, "b": 3.071, "c": 4.939}, "vCPU_hours": 0.28, "longest_run": "Our DFT code, PBE+D3 single point (12 atoms, 560 k-points): 23 s on 4 vCPUs (Intel Xeon)"}, {"method": "rev-vdW-DF2", "program": "VASP 6.6.1", "values": {"volume": 13.98, "a": 10.938, "b": 3.088, "c": 4.965}}, {"method": "revPBE+D3", "program": "our DFT code", "values": {"volume": 13.52, "a": 10.813, "b": 3.054, "c": 4.911}, "vCPU_hours": 0.43, "longest_run": "Our DFT code, revPBE+D3 single point with band energies (12 atoms, 288 k-points, bands at 773 k-points): 36 s on 16 vCPUs (Intel Xeon)"}, {"method": "rVV10", "program": "VASP 6.6.1", "values": {"volume": 14.39, "a": 11.044, "b": 3.117, "c": 5.015}}, {"method": "vdW-DF-cx", "program": "VASP 6.6.1", "values": {"volume": 13.84, "a": 10.902, "b": 3.078, "c": 4.952}}, {"method": "vdW-DF2", "program": "VASP 6.6.1", "values": {"volume": 14.88, "a": 11.188, "b": 3.154, "c": 5.06}}, {"method": "vdW-DF3-opt2", "program": "VASP 6.6.1", "values": {"volume": 13.94, "a": 10.929, "b": 3.085, "c": 4.962}}], "meta-GGAs": [{"method": "LAK", "program": "VASP 6.6.1", "values": {"volume": 14.45, "a": 11.061, "b": 3.121, "c": 5.024}}, {"method": "MS2", "program": "VASP 6.6.1", "values": {"volume": 13.94, "a": 10.93, "b": 3.082, "c": 4.965}}, {"method": "OFR2", "program": "VASP 6.6.1", "values": {"volume": 13.98, "a": 10.951, "b": 3.086, "c": 4.962}}, {"method": "revTPSS", "program": "VASP 6.6.1", "values": {"volume": 13.91, "a": 10.915, "b": 3.08, "c": 4.966}}, {"method": "r²SCAN", "program": "our DFT code", "values": {"volume": 14.07, "a": 10.973, "b": 3.093, "c": 4.976}, "vCPU_hours": 0.16, "longest_run": "Our DFT code, r²SCAN single point (12 atoms, 480 k-points): 18 s on 4 vCPUs (AMD EPYC)"}, {"method": "r²SCAN", "program": "VASP 6.6.1", "values": {"volume": 14.08, "a": 10.973, "b": 3.093, "c": 4.978}}, {"method": "r²SCAN", "program": "ABINIT 10.8.3", "values": {"volume": 14.06, "a": 10.967, "b": 3.092, "c": 4.974}}, {"method": "r²SCAN+D3", "program": "our DFT code", "values": {"volume": 13.9, "a": 10.929, "b": 3.08, "c": 4.955}, "vCPU_hours": 0.23, "longest_run": "Our DFT code, r²SCAN+D3 single point (12 atoms, 216 k-points, spin-polarised, light settings): 23 s on 4 vCPUs (Intel Xeon)"}, {"method": "r²SCAN+D4", "program": "our DFT code", "values": {"volume": 14.0, "a": 10.955, "b": 3.088, "c": 4.967}, "vCPU_hours": 0.18, "longest_run": "Our DFT code, r²SCAN+D4 single point (12 atoms, 216 k-points, spin-polarised, light settings): 22 s on 4 vCPUs (Intel Xeon)"}, {"method": "r²SCAN+rVV10", "program": "our DFT code", "values": {"volume": 13.99, "a": 10.953, "b": 3.087, "c": 4.966}, "vCPU_hours": 0.26, "longest_run": "Our DFT code, r²SCAN+rVV10 single point (12 atoms, 64 k-points, spin-polarised): 21 s on 4 vCPUs (Intel Xeon)"}, {"method": "r²SCAN-L", "program": "VASP 6.6.1", "values": {"volume": 14.1, "a": 10.98, "b": 3.095, "c": 4.978}}, {"method": "SCAN", "program": "VASP 6.6.1", "values": {"volume": 14.01, "a": 10.963, "b": 3.088, "c": 4.964}}], "hybrid functionals": [{"method": "B3LYP", "program": "our DFT code", "values": {"volume": 14.26, "a": 11.04, "b": 3.101, "c": 5}, "vCPU_hours": 3.6, "longest_run": "Our DFT code, B3LYP relaxation (12 atoms, 80 k-points, 6 steps): 7.4 min on 16 vCPUs (AMD EPYC)"}, {"method": "HSE06", "program": "our DFT code", "values": {"volume": 13.84, "a": 10.907, "b": 3.072, "c": 4.957}, "vCPU_hours": 4.6, "longest_run": "Our DFT code, HSE06 relaxation (12 atoms, 80 k-points, 7 steps): 9.2 min on 16 vCPUs (Intel Xeon)"}, {"method": "HSE06", "program": "VASP 6.6.1", "values": {"volume": 13.84, "a": 10.884, "b": 3.085, "c": 4.946}}, {"method": "HSE06+D3", "program": "our DFT code", "values": {"volume": 13.35, "a": 10.781, "b": 3.036, "c": 4.896}, "vCPU_hours": 3.5, "longest_run": "Our DFT code, HSE06+D3 relaxation (12 atoms, 80 k-points, 7 steps): 7.2 min on 16 vCPUs (Intel Xeon)"}, {"method": "HSEsol", "program": "our DFT code", "values": {"volume": 13.63, "a": 10.85, "b": 3.056, "c": 4.932}, "vCPU_hours": 2.9, "longest_run": "Our DFT code, HSEsol relaxation (12 atoms, 80 k-points, 6 steps): 6.8 min on 16 vCPUs (Intel Xeon)"}, {"method": "PBE0", "program": "our DFT code", "values": {"volume": 13.84, "a": 10.912, "b": 3.067, "c": 4.963}, "vCPU_hours": 5.9, "longest_run": "Our DFT code, PBE0 relaxation (12 atoms, 80 k-points, 7 steps): 14 min on 16 vCPUs (Intel Xeon)"}, {"method": "r²SCAN0", "program": "our DFT code", "values": {"volume": 13.84, "a": 10.926, "b": 3.066, "c": 4.958}, "vCPU_hours": 6.8, "longest_run": "Our DFT code, r²SCAN0 relaxation (12 atoms, 80 k-points, 7 steps): 16 min on 16 vCPUs (Intel Xeon)"}, {"method": "r²SCANh", "program": "our DFT code", "values": {"volume": 13.97, "a": 10.95, "b": 3.083, "c": 4.967}, "vCPU_hours": 2.2, "longest_run": "Our DFT code, r²SCANh relaxation (12 atoms, 80 k-points, 5 steps): 3.3 min on 16 vCPUs (AMD EPYC)"}]}}